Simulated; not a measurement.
{"formula": "GeO2", "space_group": "P4_2/mnm", "property": "a dopant's or impurity's charge states, levels and formation energy", "of": {"defect": "Rh on Ge's site"}, "series": ["Guests on Ge's site in GeO2 (P4_2/mnm)", "Rh on Ge's site in different crystals"], "results": {"r²SCAN": {"method": {"name": "r²SCAN supercell at one k-point, searched from several starting structures in PBEsol, corrected for its size, and set against HSE06's band edges, with the energies of the states that are stable or nearly so from a larger supercell of 234 atoms", "program": "VASP 6.6.1 for the supercells and the alignment of the band edges, and our DFT code for the host's permittivities, gap in HSE06 and competing phases, with our own scripts for the search, the relaxations and the size correction", "known_error": "As it's run here, against 33 measured levels of 4d and 5d metals on a site (21 in Si or Ge), this method was 0.18 eV off on average, or 14% of the gap (35% at worst), and mostly too high, where guessing mid-gap is 26% off. Any that it didn't find in the gap (5) count as at its edge. That passed our mark. The tests of the method as it's run here weren't blind: the calculation, and our rules for which values count, were refined after results on those cases had been seen, though nothing was fitted to them. Formation energies were checked only for 8 interstitial 3d metals in Si, and were 0.43 eV (16%) from measured ones on average, and mostly too low.", "formation_energies": "They are VASP's, all lowered by 0.13 eV, which is our DFT code's difference from it on single points at a charge of 0, each with its own elements. That is because VASP's PAW files here are lighter."}, "values": {"host_band_gap_in_HSE06_eV": 3.76, "stable_charges": [1, 0, -1], "transition_levels": [{"charges": "+1/0", "above_valence_band_eV": 1.16, "below_conduction_band_eV": 2.59}, {"charges": "0/-1", "above_valence_band_eV": 2.35, "below_conduction_band_eV": 1.41}], "formation_energy_with_fermi_level_at_valence_band_top_eV": {"+1": -0.66, "0": 0.51, "-1": 2.86}, "formation_energy_with_fermi_level_in_mid_gap_eV": 0.51, "growth_for_these_energies": {"favours_the_defect": "most", "chemical_potentials_from_elements_at_0_K_eV": {"Rh": -0.32, "Ge": -2.89}, "in_equilibrium_with": ["solid RhO₂ from the Materials Project"]}, "unpaired_electrons": {"+1": 2, "0": 1, "-1": 0}}, "bader_charges": {"method": "Bader's partition of r²SCAN's density in our DFT code, on VASP's structures and spins, in units of e. They are usually much smaller than formal charges.", "by_the_cell's_charge": {"+1": {"guest": 1.9, "atom_that_it_replaces": 2.61, "nearest_neighbours": [{"element": "O", "count": 6, "mean_charge": -1.1, "in_the_perfect_crystal": -1.3}]}, "0": {"guest": 1.74, "atom_that_it_replaces": 2.61, "nearest_neighbours": [{"element": "O", "count": 6, "mean_charge": -1.17, "in_the_perfect_crystal": -1.3}]}, "−1": {"guest": 1.48, "atom_that_it_replaces": 2.61, "nearest_neighbours": [{"element": "O", "count": 6, "mean_charge": -1.22, "in_the_perfect_crystal": -1.3}]}}}, "second_code": {"method": "Our DFT code repeated the stable states in r²SCAN as single points on VASP's structures and spins, with its own PAW files and its own energies of the elements. It then searched each for a lower electronic state, with the spin free and the atoms held. The structures, the band edges, any change in a larger supercell and any hydrogen-like estimate are taken from the first calculation, so those aren't checked.", "levels_above_valence_band": {"(+1/0)": {"VASP_eV": 1.16, "dft_eV": 1.17, "difference_as_percent_of_the_gap": 0.1}, "(0/−1)": {"VASP_eV": 2.35, "dft_eV": 2.31, "difference_as_percent_of_the_gap": -1.0}}, "formation_energy_from_the_elements_in_mid_gap": {"VASP_eV": 3.2, "dft_eV": 3.07, "difference_as_percent": -4.0}, "search_by_charge": {"+1": "It found no state more than 0.05 eV lower.", "0": "It found no state more than 0.05 eV lower.", "−1": "It found no state more than 0.05 eV lower."}}, "g0w0": {"method": "Our DFT code ran G₀W₀ from r²SCAN, without spin–orbit coupling, on the host's own cell, with a k-mesh of 5×3×3, and on the defect's closed shells, with the supercell's 96 sites and one k-point. A closed shell's quasiparticle gives the level with the atoms held, and our own code corrects that for the cell's size, taking its charge as a point. VASP's energy of the relaxation that follows is added where an electron leaves, and subtracted where one arrives. A level that takes several electrons at once is the mean of its steps. These levels weren't converged in the cell's size or checked against measurements, and a d or f level can depend strongly on the functional from which G₀W₀ starts.", "host's_gap_eV": 4.47, "levels": {"(0/−1)": {"r²SCAN's_level_as_percent_of_HSE06's_gap": 63, "G₀W₀'s_level_above_its_valence_band_eV": 2.45, "as_percent_of_its_gap": 55, "steps": [{"from_charge": -1, "to_charge": 0, "G₀W₀'s_level_with_the_atoms_held_eV": 1.76, "r²SCAN's_relaxation_energy_eV": 0.7, "change_in_a_larger_supercell_eV": -0.01}]}}}}, "HSE06": {"method": {"name": "HSE06 supercell at one k-point, with the atoms relaxed from where r²SCAN left them after a search in PBEsol, and corrected for its size, with r²SCAN's changes of energy in a larger supercell of 234 atoms", "program": "Our DFT code, after the semilocal runs in VASP 6.6.1, with our own scripts for the search, the relaxations and the size correction", "known_error": "As it's run here, against 33 measured levels of 4d and 5d metals on a site (21 in Si or Ge), this method was 0.12 eV off on average, or 10% of the gap (32% at worst), and mostly too high, where guessing mid-gap is 26% off. Any that it didn't find in the gap (6) count as at its edge. That passed our mark. The tests of the method as it's run here weren't blind: the calculation, and our rules for which values count, were refined after results on those cases had been seen, though nothing was fitted to them."}, "values": {"host_band_gap_eV": 3.78, "stable_charges": [1, 0, -1], "transition_levels": [{"charges": "+1/0", "above_valence_band_eV": 0.67, "below_conduction_band_eV": 3.1}, {"charges": "0/-1", "above_valence_band_eV": 1.92, "below_conduction_band_eV": 1.85}], "capture_of_a_carrier": {"charge_before": -1, "captures": "hole", "zero_phonon_line_eV": 1.92, "relaxation_energy_eV": 0.71, "mean_phonon_energy_meV": 90, "huang_rhys_factor": 7.9, "classical_barrier_to_nonradiative_capture_eV": 0.53, "emission_peak_if_radiative_eV": 1.22, "emission_width_at_300_K_eV": 0.61}}}, "DD-RSH-CAM": {"method": {"name": "DD-RSH-CAM supercell at one k-point, with the atoms relaxed from where r²SCAN left them after a search in PBEsol, and corrected for its size, with r²SCAN's changes of energy in a larger supercell of 234 atoms", "program": "Our DFT code, after the semilocal runs in VASP 6.6.1, with our own scripts for the search, the relaxations and the size correction", "known_error": "As it's run here, against 31 measured levels of 4d and 5d metals on a site (21 in Si or Ge), this method was 0.17 eV off on average, or 13% of the gap (32% at worst), and mostly too high, where guessing mid-gap is 25% off. Any that it didn't find in the gap (6) count as at its edge. That passed our mark. It gave no value for 2 more. The tests of the method as it's run here weren't blind: the calculation, and our rules for which values count, were refined after results on those cases had been seen, though nothing was fitted to them."}, "values": {"host_band_gap_eV": 5.19, "stable_charges": [1, 0, -1], "transition_levels": [{"charges": "+1/0", "above_valence_band_eV": 1.23, "below_conduction_band_eV": 3.96}, {"charges": "0/-1", "above_valence_band_eV": 2.58, "below_conduction_band_eV": 2.62}], "capture_of_a_carrier": {"charge_before": 0, "captures": "electron", "zero_phonon_line_eV": 2.62, "relaxation_energy_eV": 0.81, "mean_phonon_energy_meV": 94, "huang_rhys_factor": 8.6, "classical_barrier_to_nonradiative_capture_eV": 1.01, "emission_peak_if_radiative_eV": 1.81, "emission_width_at_300_K_eV": 0.67}}}}, "formation_energy_from_the_elements_in_mid_gap": {"about": "The guest comes from its element at 0 K, and any atom that it replaces returns to its own, so no compound limits their chemical potentials. The Fermi level is in the middle of HSE06's gap, and each method has its own lowest charge there. The elements have r²SCAN's structures and magnetic orders in each method, but for weak moments and moves worth under 0.05 eV, and any change that r²SCAN found in a larger supercell is added in each. Unless it's noted otherwise, the r²SCAN and rev-vdW-DF2 values are VASP's, shifted by our DFT code's difference from it on single points in r²SCAN. The HSE06 value comes from the same code and supercells as its levels, with no dispersion forces. The rev-vdW-DF2 value comes from single points in VASP on r²SCAN's structures and spins, at each charge within 0.5 eV of the lowest in r²SCAN. HSE06's and rev-vdW-DF2's formation energies haven't been checked against measurements. HSE06's value rests on elemental Rh, and a hybrid is poorly suited to a metal with partly filled d bands.", "r²SCAN": {"program": "VASP, shifted towards our DFT code", "charge": 0, "energy_eV": 3.07}, "HSE06": {"program": "our DFT code", "charge": 0, "energy_eV": 2.92, "by_charge_with_fermi_level_at_valence_band_top_eV": {"+1": 2.25, "0": 2.92, "−1": 4.85}}, "rev-vdW-DF2": {"program": "VASP, shifted towards our DFT code", "charge": 0, "energy_eV": 3.12}, "agreement": {"on_the_sign": "they agree", "spread_eV": 0.2, "spread_as_percent_of_the_mean_size": 7}}, "explaining_quantities": {"about": "These are for the first supercell, and the charges that came out stable, except those whose energy is only an estimate. Each functional relaxes from the last one's structure, and stops once it's predicted to gain under 8 meV more (16 in r²SCAN, after its first step), so distances may be a few hundredths of an Å off its own minimum, or still the last one's. One k-point can split bonds that should be equal, by as much as 6% for a soft centre in a narrow gap, and so a splitting of that size doesn't show a real distortion. A guest's move off its site may be false too. Orbitals are Kohn–Sham ones at the supercell's one k-point, which misses the band edges, and count from that functional's own valence-band top with no correction for the cell's charge, so they aren't transition levels. The nearest atoms needn't all be bonded.", "host_band_edges_on_r²SCAN's_structure_with_the_mean_potentials_aligned": {"r²SCAN": {"valence_band_top_eV": 0.0, "conduction_band_bottom_eV": 2.48}, "HSE06": {"valence_band_top_eV": -0.94, "conduction_band_bottom_eV": 2.82}}, "host_static_permittivity_in_r²SCAN_principal_values": [10.5, 14.3, 14.3], "r²SCAN": {"moments_and_shares": "within VASP's atomic spheres", "nearest_atoms_of_the_replaced_atom_Å": {"O": [1.88, 1.88, 1.88, 1.88, 1.9, 1.9]}, "by_charge": {"+1": {"nearest_atoms_Å": {"O": [1.93, 1.93, 1.93, 1.93, 1.93, 1.93]}, "guest_off_its_site_Å": 0.0, "largest_move_of_a_host_atom_Å": 0.06, "the_cell's_moment_μB": 2, "moment_on_the_guest_μB": 1.02, "highest_filled_orbital": {"eV": -0.21, "percent_on_the_guest": 0}, "lowest_empty_orbital": {"eV": 0.25, "percent_on_the_guest": 52}}, "0": {"nearest_atoms_Å": {"O": [1.94, 1.94, 1.96, 1.97, 1.97, 1.97]}, "guest_off_its_site_Å": 0.0, "largest_move_of_a_host_atom_Å": 0.09, "the_cell's_moment_μB": 1, "moment_on_the_guest_μB": 0.64, "highest_filled_orbital": {"eV": 0.46, "percent_on_the_guest": 56}, "lowest_empty_orbital": {"eV": 1.06, "percent_on_the_guest": 64}}, "-1": {"nearest_atoms_Å": {"O": [1.98, 1.98, 1.99, 1.99, 2.0, 2.0]}, "guest_off_its_site_Å": 0.0, "largest_move_of_a_host_atom_Å": 0.12, "the_cell's_moment_μB": 0, "highest_filled_orbital": {"eV": 1.52, "percent_on_the_guest": 72}, "lowest_empty_orbital": {"eV": 3.61, "percent_on_the_guest": 2}}}}, "HSE06": {"moments_and_shares": "Hirshfeld's and Voronoi's, in our DFT code", "nearest_atoms_of_the_replaced_atom_Å": {"O": [1.88, 1.88, 1.88, 1.88, 1.91, 1.91]}, "by_charge": {"+1": {"nearest_atoms_Å": {"O": [1.91, 1.91, 1.91, 1.91, 1.92, 1.92]}, "guest_off_its_site_Å": 0.0, "largest_move_of_a_host_atom_Å": 0.05, "the_cell's_moment_μB": 2, "moment_on_the_guest_μB": 1.06, "highest_filled_orbital": {"eV": -0.2, "percent_on_the_guest": 0}, "lowest_empty_orbital": {"eV": 1.38, "percent_on_the_guest": 47}}, "0": {"nearest_atoms_Å": {"O": [1.93, 1.93, 1.95, 1.95, 1.95, 1.95]}, "guest_off_its_site_Å": 0.0, "largest_move_of_a_host_atom_Å": 0.08, "the_cell's_moment_μB": 1, "moment_on_the_guest_μB": 0.67, "highest_filled_orbital": {"eV": 0.29, "percent_on_the_guest": 41}, "lowest_empty_orbital": {"eV": 2.38, "percent_on_the_guest": 61}}, "-1": {"nearest_atoms_Å": {"O": [1.98, 1.98, 1.98, 1.98, 1.98, 1.98]}, "guest_off_its_site_Å": 0.0, "largest_move_of_a_host_atom_Å": 0.11, "the_cell's_moment_μB": 0, "highest_filled_orbital": {"eV": 1.29, "percent_on_the_guest": 58}, "lowest_empty_orbital": {"eV": 4.95, "percent_on_the_guest": 1}}}}, "DD-RSH-CAM": {"moments_and_shares": "Hirshfeld's and Voronoi's, in our DFT code", "nearest_atoms_of_the_replaced_atom_Å": {"O": [1.87, 1.87, 1.87, 1.87, 1.92, 1.92]}, "by_charge": {"+1": {"nearest_atoms_Å": {"O": [1.9, 1.9, 1.9, 1.9, 1.92, 1.92]}, "guest_off_its_site_Å": 0.0, "largest_move_of_a_host_atom_Å": 0.05, "the_cell's_moment_μB": 2, "moment_on_the_guest_μB": 1.18, "highest_filled_orbital": {"eV": -0.16, "percent_on_the_guest": 0}, "lowest_empty_orbital": {"eV": 2.81, "percent_on_the_guest": 50}}, "0": {"nearest_atoms_Å": {"O": [1.93, 1.93, 1.95, 1.95, 1.95, 1.95]}, "guest_off_its_site_Å": 0.0, "largest_move_of_a_host_atom_Å": 0.08, "the_cell's_moment_μB": 1, "moment_on_the_guest_μB": 0.76, "highest_filled_orbital": {"eV": 0.12, "percent_on_the_guest": 35}, "lowest_empty_orbital": {"eV": 4.04, "percent_on_the_guest": 66}}, "-1": {"nearest_atoms_Å": {"O": [1.98, 1.98, 1.98, 1.98, 1.99, 1.99]}, "guest_off_its_site_Å": 0.0, "largest_move_of_a_host_atom_Å": 0.11, "the_cell's_moment_μB": 0, "highest_filled_orbital": {"eV": 1.02, "percent_on_the_guest": 54}, "lowest_empty_orbital": {"eV": 6.49, "percent_on_the_guest": 1}}}}}, "structure": {"host": {"relaxed_in": "r²SCAN", "relaxed_by": "our DFT code", "cell": {"a": 4.412, "c": 2.87}, "sites": [["Ge", "2a", 0, 0, 0], ["O", "4f", 0.3061, 0.3061, 0]], "starting_structure": "a measured one from the Crystallography Open Database"}, "defect_in_r²SCAN": {"supercell_vectors_Å": [[0.0, 8.823, -5.74], [8.823, 0.0, -5.74], [-8.823, 0.0, -5.74]], "the_16_nearest_atoms_from_the_guest_by_charge_Å": {"+1": [["O", -1.36, -1.36, 0.0], ["O", 1.36, 1.36, 0.0], ["O", 0.87, -0.87, 1.49], ["O", -0.87, 0.87, -1.5], ["O", -0.87, 0.87, 1.49], ["O", 0.87, -0.87, -1.5], ["Ge", 0.0, 0.0, 2.93], ["Ge", 0.0, 0.0, -2.93], ["O", -3.05, 1.34, 0.0], ["O", -1.34, 3.05, 0.0], ["O", 3.05, -1.34, 0.0], ["O", 1.34, -3.05, 0.0], ["O", 1.35, 1.35, 2.87], ["O", 1.35, 1.35, -2.87], ["O", -1.35, -1.35, -2.87], ["O", -1.35, -1.35, 2.87]], "0": [["O", 1.37, 1.37, 0.0], ["O", -1.37, -1.37, 0.0], ["O", -0.88, 0.88, 1.52], ["O", 0.88, -0.88, -1.52], ["O", 0.88, -0.88, 1.52], ["O", -0.88, 0.88, -1.52], ["Ge", 0.0, 0.0, 2.9], ["Ge", 0.0, 0.0, -2.9], ["O", -3.06, 1.34, 0.0], ["O", 3.06, -1.34, 0.0], ["O", 1.35, -3.06, 0.0], ["O", -1.34, 3.06, 0.0], ["Ge", 2.21, -2.21, 1.44], ["Ge", -2.21, 2.21, 1.44], ["Ge", -2.21, 2.21, -1.44], ["Ge", 2.21, -2.21, -1.44]], "-1": [["O", 1.4, 1.4, 0.0], ["O", -1.4, -1.4, 0.0], ["O", 0.89, -0.89, 1.54], ["O", -0.89, 0.89, 1.54], ["O", 0.89, -0.89, -1.55], ["O", -0.89, 0.89, -1.55], ["Ge", 0.0, 0.0, 2.88], ["Ge", 0.0, 0.0, -2.89], ["O", 3.06, -1.35, 0.0], ["O", -3.06, 1.35, 0.0], ["O", 1.35, -3.06, 0.0], ["O", -1.35, 3.06, 0.0], ["Ge", 2.2, -2.2, 1.44], ["Ge", -2.2, 2.2, 1.44], ["Ge", 2.2, -2.2, -1.45], ["Ge", -2.2, 2.2, -1.45]]}}}, "notes": {"on all the methods": ["Charges from +1 to −3 were calculated, in a supercell of 96 atoms whose images lie 10.5 Å apart. There, at one mean-value k-point, away from Γ, VASP relaxed 32 defect structures with PBEsol, and then, with r²SCAN, the best at each charge that the defect held. A relaxation stops, often at its first step in the second functional, once it is predicted to gain under 4 meV more in the first or 8 meV in the second (16 after its first step), and that gain is counted. One that runs out of steps may have up to 50 meV left. The size correction (after Kumagai and Oba) uses a static permittivity of 10.5 to 14.3 by axis. Of the structures in PBEsol, 12 began from random distortions, at charges of +1, 0 and −1. Where PBEsol left other forms near the best there, the lowest few were relaxed in r²SCAN too. That stage found no clearly lower state that is counted.", "Only the nearest neighbours are listed, so longer bonds may be left out.", "Every value leaves out spin–orbit coupling, which in r²SCAN hardly changes the host's gap.", "The host was relaxed with its symmetry kept. On a coarser k-mesh that both codes took, VASP's gap with the supercell's PAW files differs from our DFT code's in HSE06 by −0.042 eV (−1.1%), and in DD-RSH-CAM by −0.134 eV (−2.6%). The conduction-band bottom is set by our DFT code's gap, so depths below it from VASP's cells would change by as much against VASP's own.", "DD-RSH-CAM's share of exact exchange comes from the electronic permittivity in r²SCAN, and wasn't made self-consistent. Fitted to the screening in the random-phase approximation on r²SCAN's bands, its inverse range is 1.53 Å⁻¹.", "The search can still miss a lower structure. In 91 settled defects of a random sample, twelve further random starting structures at each charge that they held lowered the least energy at some Fermi level by over 0.1 eV in 11, in r²SCAN's first supercell. The median of those falls was 0.4 eV (17% of the gap), and the largest 1.9 eV. Counting unstable charges too, 27 of 424 states fell by over 0.1 eV. This record's values include no such further random structures.", "To scale any error here, 0.1 eV is 2.7% of this crystal's gap in HSE06. The tests and other runs of ours that the methods' notes cite mostly used earlier builds of the programs."], "on r²SCAN": ["Aligned by the mean electrostatic potential, HSE06's valence-band top lies 0.94 eV below r²SCAN's, and its conduction-band bottom 0.34 eV above r²SCAN's, whose gap is 2.48 eV with the supercell's settings. Unless it is said below, a deep level stays put while those edges move, so its depth changes by that edge's shift.", "With r²SCAN, VASP also relaxed the states that are stable or nearly so in a larger supercell, of 234 atoms whose images lie 13.5 Å apart, and corrected them likewise. That changed their energies by −0.05 eV at +1, −0.04 eV at 0 and −0.05 eV at −1. The results include those changes, while the structures and the relaxation that follows a capture are the first cell's. Any other charge takes the change of the nearest one that was repeated. Counting from the valence-band top, the first cell alone gave (+1/0) at 1.15 eV; (0/−1) at 2.36 eV.", "At a charge of −1, it has 6 O at 1.99 Å, where Ge had 6 O at 1.88 to 1.91 Å. At a charge of 0, with one unpaired electron and 65% of the atoms' spin on one Rh, it has 6 O at 1.94 to 1.97 Å, where Ge had 6 O at 1.88 to 1.91 Å. At a charge of +1, with two unpaired electrons and 53% of the atoms' spin on one Rh, it has 6 O at 1.93 Å, where Ge had 6 O at 1.88 to 1.91 Å.", "Of that relaxation, 0.35 eV is the correction for the cell's size, mostly for the ions' polarisation beyond it. The motion and its forces are only those within the cell. By the forces that set off that motion, the phonons' mean energy is 92 meV, and so the Huang–Rhys factor is 7.6. That makes the band 0.60 eV wide at half its height in the cold, and 0.62 eV at 300 K. The two states' parabolas cross 0.98 eV up, which is the classical barrier to capture without light. Any error in HSE06's gap passes into these energies. Stiff modes rule the phonons' mean energy, so the Huang–Rhys factor is a lower bound. This isn't the light of a transition within Rh's own d or f shells, which wasn't calculated. In our tests of an earlier version of this method in GaN, emission peaks were 0.15 to 0.9 eV too low, or 4 to 26% of its gap.", "At a charge of +1 at least one starting structure didn't settle, or moved atoms too far out for this cell, and is left out. Where Rh has a partly filled d or f shell, its levels are less sure, since r²SCAN misplaces such a shell.", "O₂ is taken as no richer than at 1000 K and 1 bar, and all else is at 0 K. With the Fermi level less than 0.66 eV above the valence-band top, or less than 0.90 eV below the conduction-band bottom, its energy is below zero, so it would form until it had pushed the Fermi level back.", "HSE06 often makes so wide a gap too narrow, by a few tenths of an eV or, in the widest, by over 2 eV, so levels may lie further from one edge or both than is given, and one just inside the true gap may be missed. The edges' error also passes into the formation energies of charged states, and of those with a shallow or localised carrier.", "The chemical potentials rest on energies at 0 K in r²SCAN, by our DFT code, of the elements, the host and any competing phases, each relaxed within its symmetry and searched for lower magnetic states in small cells. Those phases were picked from lists of known and predicted crystals by earlier calculations and learned potentials' estimates, so one may have been missed. Unmeasured cells that seem to be only the host with a little of the guest weren't counted.", "The formation energy depends only on the difference between the two chemical potentials, and other pairs may give the same."], "on HSE06": ["Our DFT code then relaxed the perfect cell and three of the defect's structures in HSE06, on the same lattice. The perfect cell's atoms moved by up to 0.01 Å, which gained 0.04 eV, and the defect's structures were given the same moves beforehand. The valence-band top and the gap of 3.78 eV are HSE06's by our DFT code for the crystal's own cell, whose atoms were relaxed likewise, but on a k-mesh and with its symmetry kept. That widened the gap by 0.02 eV.", "At each structure's end our DFT code searched for a lower electronic state, with the net spin free. The atoms were held in that search, so it can miss a state that is lower only once they have moved. For the states that count it found none more than 0.03 eV lower.", "With r²SCAN, VASP also relaxed the states that are stable or nearly so in a larger supercell, of 234 atoms whose images lie 13.5 Å apart, and corrected them likewise. That changed their energies by −0.05 eV at +1, −0.04 eV at 0 and −0.05 eV at −1. HSE06 wasn't run in that cell, and its energies at those charges are given the same changes. Any other charge takes the change of the nearest one that was repeated.", "As the Fermi level rises through the gap, the defect's charge goes from +1 to 0, then −1. (+1/0) lies 0.67 eV above the valence-band top and 3.10 eV below the conduction-band bottom. (0/−1) lies 1.92 eV above the valence-band top and 1.85 eV below the conduction-band bottom.", "At a charge of −1, it has 6 O at 1.98 Å, where Ge had 6 O at 1.87 to 1.92 Å. At a charge of 0, with one unpaired electron and 67% of the atoms' spin on one Rh, it has 6 O at 1.94 Å, where Ge had 6 O at 1.87 to 1.92 Å. At a charge of +1, with two unpaired electrons and 53% of the atoms' spin on one Rh, it has 6 O at 1.91 Å, where Ge had 6 O at 1.87 to 1.92 Å.", "The defect's own relaxation in HSE06 gained 0.03 eV at +1, 0.02 eV at 0 and 0.01 eV at −1.", "At a charge of −1 the defect can capture a hole from the valence-band top, which frees 1.92 eV. The atoms then move, by 0.7 amu^½ Å in mass-weighted distance, and give 0.71 eV to phonons, so the emission peaks at 1.22 eV. Of that relaxation, 0.35 eV is the correction for the cell's size, mostly for the ions' polarisation beyond it. The motion and its forces are only those within the cell. By the forces that set off that motion, the phonons' mean energy is 90 meV, and so the Huang–Rhys factor is 7.9. That makes the band 0.59 eV wide at half its height in the cold, and 0.61 eV at 300 K. The two states' parabolas cross 0.53 eV up, which is the classical barrier to capture without light. Any error in HSE06's gap passes into these energies. Stiff modes rule the phonons' mean energy, so the Huang–Rhys factor is a lower bound. This isn't the light of a transition within Rh's own d or f shells, which wasn't calculated. This hybrid's light, as it's calculated here, wasn't checked against measurement.", "At a charge of +1 at least one starting structure didn't settle, or moved atoms too far out for this cell, and is left out. Where Rh has a partly filled d or f shell, its levels are less sure, since its starting structures and spins come from semilocal functionals, and a hybrid too can misplace such a shell.", "HSE06 often makes so wide a gap too narrow, by a few tenths of an eV or, in the widest, by over 2 eV, so levels may lie further from one edge or both than is given, and one just inside the true gap may be missed."], "on DD-RSH-CAM": ["Our DFT code then relaxed the perfect cell and three of the defect's structures in DD-RSH-CAM, on the same lattice. The perfect cell's atoms moved by up to 0.01 Å, which gained 0.12 eV, and the defect's structures were given the same moves beforehand. The valence-band top and the gap of 5.19 eV are DD-RSH-CAM's by our DFT code for the crystal's own cell, whose atoms were relaxed likewise, but on a k-mesh and with its symmetry kept. That widened the gap by 0.04 eV. DD-RSH-CAM's share of exact exchange falls from 100% at short range to 25% at long range, which is the inverse of the crystal's electronic permittivity, and is half way between at 0.3 Å.", "At each structure's end our DFT code searched for a lower electronic state, with the net spin free. The atoms were held in that search, so it can miss a state that is lower only once they have moved. For the states that count it found none more than 0.03 eV lower.", "With r²SCAN, VASP also relaxed the states that are stable or nearly so in a larger supercell, of 234 atoms whose images lie 13.5 Å apart, and corrected them likewise. That changed their energies by −0.05 eV at +1, −0.04 eV at 0 and −0.05 eV at −1. DD-RSH-CAM wasn't run in that cell, and its energies at those charges are given the same changes. Any other charge takes the change of the nearest one that was repeated.", "As the Fermi level rises through the gap, the defect's charge goes from +1 to 0, then −1. (+1/0) lies 1.23 eV above the valence-band top and 3.96 eV below the conduction-band bottom. (0/−1) lies 2.58 eV above the valence-band top and 2.62 eV below the conduction-band bottom.", "That puts (+1/0) 2.59 eV and (0/−1) 1.41 eV below HSE06's conduction-band bottom.", "At a charge of −1, it has 6 O at 1.98 Å, where Ge had 6 O at 1.87 to 1.92 Å. At a charge of 0, with one unpaired electron and 75% of the atoms' spin on one Rh, it has 6 O at 1.94 Å, where Ge had 6 O at 1.87 to 1.92 Å. At a charge of +1, with two unpaired electrons and 59% of the atoms' spin on one Rh, it has 6 O at 1.91 Å, where Ge had 6 O at 1.87 to 1.92 Å.", "The defect's own relaxation in DD-RSH-CAM gained 0.06 eV at +1, 0.02 eV at 0 and 0.01 eV at −1.", "At a charge of 0 the defect can capture an electron from the conduction-band bottom, which frees 2.62 eV. The atoms then move, by 0.8 amu^½ Å in mass-weighted distance, and give 0.81 eV to phonons, so the emission peaks at 1.81 eV. Of that relaxation, 0.36 eV is the correction for the cell's size, mostly for the ions' polarisation beyond it. The motion and its forces are only those within the cell. By the forces that set off that motion, the phonons' mean energy is 94 meV, and so the Huang–Rhys factor is 8.6. That makes the band 0.65 eV wide at half its height in the cold, and 0.67 eV at 300 K. The two states' parabolas cross 1.0 eV up, which is the classical barrier to capture without light. Any error in DD-RSH-CAM's gap passes into these energies. Stiff modes rule the phonons' mean energy, so the Huang–Rhys factor is a lower bound. This isn't the light of a transition within Rh's own d or f shells, which wasn't calculated. This hybrid's light, as it's calculated here, wasn't checked against measurement.", "At a charge of +1 at least one starting structure didn't settle, or moved atoms too far out for this cell, and is left out. Where Rh has a partly filled d or f shell, its levels are less sure, since its starting structures and spins come from semilocal functionals, and a hybrid too can misplace such a shell.", "In our tests on oxides of Zn, Cd or main-group metals, DD-RSH-CAM's gap was usually wider than the measured one, in nine of them by 0.7 eV on average. So this gap may be too wide, and levels may lie nearer one edge or both than is given."]}, "run_times": ["HSE06 single point, with a search for lower states, in our DFT code, 2 runs (96 atoms): 311 to 1,015 s each on 8 vCPUs (AMD EPYC).", "HSE06 relaxation, with a search for lower states, in our DFT code, 4 runs (96 atoms): 208 to 1,563 s each on 8 vCPUs (AMD EPYC, Intel Xeon).", "HSE06 band edges of the host in our DFT code (6 atoms): 5 s on 16 vCPUs (AMD EPYC).", "HSE06 relaxation of the host's own cell in our DFT code (6 atoms): 18 s on 8 vCPUs (AMD EPYC).", "HSE06 band edges of the host in our DFT code (6 atoms): 11 s on 8 vCPUs (AMD EPYC).", "DD-RSH-CAM single point, with a search for lower states, in our DFT code, 2 runs (96 atoms): 430 to 604 s each on 8 vCPUs (AMD EPYC, Intel Xeon).", "DD-RSH-CAM relaxation, with a search for lower states, in our DFT code, 4 runs (96 atoms): 293 to 2,538 s each on 8 vCPUs (AMD EPYC, Intel Xeon).", "DD-RSH-CAM band edges of the host in our DFT code (6 atoms): 8 s on 16 vCPUs (AMD EPYC).", "DD-RSH-CAM relaxation of the host's own cell in our DFT code (6 atoms): 23 s on 8 vCPUs (AMD EPYC).", "DD-RSH-CAM band edges of the host in our DFT code (6 atoms): 26 s on 8 vCPUs (AMD EPYC).", "HSE06 single point of a reference in our DFT code, 2 runs (1 to 2 atoms): 18 to 20 s each on 8 vCPUs (AMD EPYC).", "r²SCAN single point, with a search for lower states, in our DFT code, 4 runs (96 atoms): 49 to 209 s each on 8 vCPUs (AMD EPYC, Intel Xeon).", "r²SCAN single point of a reference in our DFT code, 2 runs (1 to 2 atoms): 3 to 4 s each on 8 vCPUs (AMD EPYC).", "G₀W₀ of the host in our DFT code (6 atoms): 15 s on 16 vCPUs (Intel Xeon).", "G₀W₀ of a doped supercell in our DFT code (96 atoms): 71 s on 16 vCPUs (AMD EPYC)."]}